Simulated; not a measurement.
{"formula": "Pb3As2Te2S4", "space_group": "R-3m", "property": "refractive index and optical absorption", "method": {"name": "r²SCAN with spin–orbit coupling, by independent particles, with the shift that would give HSE06's gap without the coupling, and without excitons, local fields or phonons", "program": "dft", "known_error": "In our tests it missed 15 measured gaps of compounds of Tl, Pb or Bi by 0.4 eV on average, mostly too low, and eight refractive indices were 4% too high."}, "notes": ["Each transition is smeared by 0.1 eV, which limits how well an onset is placed.", "Local fields would lower the index and the absorption most for light polarised perpendicular to its layers. In our tests on four layered semiconductors, that index less the one within the layers was 0.2 to 0.6 too high, so a large birefringence may be half the real one, and a small one many times too small or of the wrong sign.", "The remaining notes are on the crystal's structure and ground state.", "The ground state's two gaps alone don't show whether spin–orbit coupling has inverted the bands.", "Without spin–orbit coupling, the gap in r²SCAN+rVV10 of a compound of Pb, Bi or Po can be far wider than the real one, as it is in PbTe and Bi₂Te₃.", "With spin–orbit coupling a gap in r²SCAN+rVV10 is usually too narrow, unless the bands are inverted, so it needn't be nearer the real one than the gap without."], "values": {"refractive_index_at_long_wavelengths": 4.84, "electronic_permittivity": 23.4, "refractive_index_at_589_nm": 5.75, "refractive_index_at_589_nm_by_polarisation": {"across c": 5.85, "along c": 5.58}, "birefringence_at_long_wavelengths": 0.303, "birefringence_at_589_nm": 0.267, "abbe_number": null, "onset_of_direct_absorption_at_1_per_μm_eV": 0.64, "onset_above_band_gap_eV": 0.2, "onset_of_direct_absorption_at_10_per_μm_eV": 1.27, "direct_absorption_at_589_nm_per_μm": 58, "efficiency_of_an_ideal_solar_cell_0.5_μm_thick_by_direct_absorption_percent": 11.0}, "structure": {"cell": {"a": 4.052, "c": 60.168}, "sites": [["Pb", "3a", 0, 0, 0], ["Pb", "6c", 0, 0, 0.2739], ["As", "6c", 0, 0, 0.4474], ["Te", "6c", 0, 0, 0.1935], ["S", "6c", 0, 0, 0.0884], ["S", "6c", 0, 0, 0.3629]], "relaxed_in": "r²SCAN+rVV10", "starting_structure": "a calculated one, made by putting other elements into a structure from the Materials Project or the Crystallography Open Database and relaxing it with the learned potential PET-OMat"}, "ground_state": {"method": "r²SCAN+rVV10", "program": "dft", "energy_above_hull_meV_per_atom": 37, "magnetic_order": "none"}, "notes_on_the_results": {"notes": ["Every transition is moved up by 0.16 eV, which without the coupling would make the least direct gap 0.61 eV, as in HSE06. The coupling narrows r²SCAN's least direct gap by 0.17 eV, to 0.28 eV, which the shift makes 0.44 eV. It narrows r²SCAN's band gap by 0.17 eV, and the same change turns the 0.61 eV in HSE06 into 0.44 eV.", "The polarisations' onsets lie close together: their spread, from where one reaches 1 per μm to where all do, is 0.02 eV.", "Up to 7 eV, the mean ε₂, smoothed by 0.1 eV, has a peak of 42 at 2.6 eV.", "Light of 589 nm lies above the direct gap, so the index there is the real part of a complex one, which we haven't tested and which can change fast with the wavelength. The mean index doesn't rise from 656 nm to 486, where it is 6.30 and 5.39, so it has no Abbe number.", "Sunlight (AM1.5G) offers 66.8 mA/cm² above the band gap of 0.44 eV, of which a film 500 nm thick on a mirror, with no reflection at its front, absorbs 62.0. With only the radiative loss of a perfect absorber with that gap, a film's efficiency would be 11.0%.", "Without the coupling, by the same functional and shift, absorption would reach 1 per μm at 0.82 eV, which is 0.21 eV above its band gap of 0.61 eV; the spread between polarisations would be 0.16 eV; at 589 nm the absorption would be 48 per μm and the index 5.98; a film's efficiency would be 17.3%."]}, "run_times": {"this_property": ["r²SCAN single point (11 atoms, 49 k-points): 8 s on 4 vCPUs (Intel Xeon Platinum 8488C).", "r²SCAN single point (11 atoms, 169 k-points): 12 s on 4 vCPUs (Intel Xeon 6975P-C).", "r²SCAN single point with band energies, 2 runs (11 atoms, 100 k-points): 13 s (bands at 17 k-points) and 26 s (bands at 64 k-points) on 4 vCPUs.", "HSE06 single point with band energies (11 atoms, 64 k-points, bands at 3 k-points): 39 s on 16 vCPUs (Intel Xeon).", "r²SCAN+SOC single point with band energies (11 atoms, 64 k-points, with a search for the band edges over many further k-points): 34 s on 4 vCPUs (Intel Xeon 6975P-C).", "r²SCAN+SOC ground state and band symmetries (11 atoms, 6×6×6 k-mesh): 62 s on 16 vCPUs (AMD EPYC).", "r²SCAN+SOC single point with independent-particle optics (11 atoms, 169 k-points, 4,563-point k-mesh for the optics, 232 bands): 17 min on 16 vCPUs (Intel Xeon).", "r²SCAN single point with independent-particle optics (11 atoms, 169 k-points, 4,563-point k-mesh for the optics, 116 bands): 67 s on 16 vCPUs (Intel Xeon).", "r²SCAN single point with independent-particle optics (11 atoms, 169 k-points, 116 bands, k·p interpolation between the k-points): 49 s on 4 vCPUs (Intel Xeon).", "Together these used 5.4 vCPU-hours."]}}